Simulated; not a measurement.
{"formula": "WPt9Ga2", "space_group": "P4/mmm", "property": "optical response and colour of a metal", "method": {"name": "r²SCAN", "program": "dft", "known_error": "In our tests on 21 metals, its reflectance near 633 nm missed the measured one by 4 percentage points in the median, but by 19 to 28 in copper, TiN and AuAl₂, and in an earlier test by 38 in VN."}, "notes": ["The spectrum is that of independent particles, without local fields or spin–orbit coupling. The free electrons' damping isn't calculated, but taken as 0.1 eV. The transitions between bands are smeared by 0.1 eV, and their lifetimes, which would smooth peaks and dips, are left out.", "A reflectance is a flat surface's at normal incidence, and the colour is that of its mirror reflection in daylight. They and ε are means over polarisations. The film is free-standing and has that mean ε, and the sunlight is AM1.5G. The sphere is far smaller than the wavelength, and a value for a range is a mean over photon energy.", "The lowest plasmon is taken as the first energy at which ε₁ rises through zero with an ε₂ under 2, or under 5 if that zero is sharp."], "values": {"unscreened_plasma_energy_of_free_electrons_eV": 2.63, "least_unscreened_plasma_energy_over_polarisations_eV": 1.84, "polarisation_of_plasmon_and_onset": "across c", "lowest_plasmon_eV": null, "interband_onset_eV": null, "reflectance_percent": {"450 nm": 62, "550 nm": 63, "633 nm": 60, "650 nm": 60}, "permittivity_at_633_nm": {"ε1": 13, "ε2": 38}, "interband_ε2": {"0.5 eV": 49, "0.75 eV": 33, "1 eV": 34, "1.25 eV": 39, "1.5 eV": 36, "2 eV": 38, "3 eV": 23, "5 eV": 7.8}, "colour_CIELAB": {"L*": 83, "a*": -1, "b*": 0, "C*": 1}, "sunlight_absorbed_by_an_opaque_piece_percent": 40, "daylight_through_a_10_nm_film_percent": 10, "width_of_hyperbolic_range_eV": 0.0, "absorption_of_a_small_sphere_in_water_um2_per_um3": {"400 to 700 nm": 8.2, "700 to 1350 nm": 2.7}, "mean_interband_ε2_from_800_to_2500_nm": 37}, "structure": {"cell": {"a": 3.925, "c": 11.771}, "sites": [["W", "1a", 0, 0, 0], ["Pt", "1c", 0.5, 0.5, 0], ["Pt", "2e", 0, 0.5, 0.5], ["Pt", "2h", 0.5, 0.5, 0.331], ["Pt", "4i", 0, 0.5, 0.1623], ["Ga", "2g", 0, 0, 0.3431]], "relaxed_in": "r²SCAN", "starting_structure": "a guess, made by putting other elements into a structure that a learned potential had relaxed, and scaling its cell"}, "ground_state": {"method": "r²SCAN", "program": "dft", "energy_above_hull_meV_per_atom": 22, "magnetic_order": "none"}, "notes_on_the_results": {"notes": ["The free electrons' plasma energy is 2.63 eV (2.9 across c and 1.8 along c). The plasmon is given for light polarised across c, where the crystal conducts best. That polarisation's ε₁ first rises through zero at 0.43 eV, but with an ε₂ of 61 that is too damped to count as a plasmon. That polarisation has no plasmon up to 24 eV.", "Up to 8 eV, the mean ε₂ of the transitions between bands has a local peak of 40 at 2.1 eV. For light polarised across c, the ε₂ of the transitions between bands is already over 1 at 0.3 eV, the lowest energy that is looked at, so no onset is given.", "The absorption of a small sphere of it in water has no strong, clear peak between 0.5 and 5 eV, but rises to 68 μm² per μm³ by 5 eV. The sphere's plasmon needs ε₁ near −3.5 and a small ε₂.", "From 2.28 eV to 2.87 eV, ε₁ is negative for one polarisation and positive for another, and that is the widest of several such stretches. But to count as hyperbolic it has to be larger in size than ε₂ in both, and no such range is 0.05 eV wide. Within that stretch it comes nearest at 2.68 eV, where ε is −7.1 + 30i across c and 4.1 + 27i along c."]}, "run_times": {"this_property": ["r²SCAN single point with independent-particle optics (12 atoms, 324 k-points, 162-point k-mesh for the optics, 209 bands, k·p interpolation between the k-points): 3.5 min on 4 vCPUs (Intel Xeon)."]}}